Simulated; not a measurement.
{"formula": "IrAuZn2", "space_group": "I4/mmm", "property": "Bader charges", "method": {"name": "r²SCAN, with Bader's analysis of the density", "program": "our DFT code", "known_error": "In our tests on over 100 crystals, our DFT code's and VASP's mean charges of an element differed by 0.01 e in the median, and by about 0.3 e at most, in perchlorates, where our DFT code's match a calculation with all the electrons."}, "notes": ["A Bader charge is not an oxidation state: in a salt it's usually smaller, and in an alloy it also counts how the atoms share the space.", "Our own script averages the atoms' charges, and gives any maximum of the density on a bond between two like atoms of a non-metal or metalloid to those atoms.", "Electrons between the atoms, as in an electride, count as an atom's unless the density has a maximum there.", "The values leave out spin–orbit coupling."], "caution": "The crystal's structure or ground state is in some doubt; see the notes after the results.", "values": {"mean_charges_e": {"Ir": -0.72, "Au": -0.52, "Zn": 0.62}, "mean_basin_volumes_Å3": {"Ir": 18.9, "Au": 18.0, "Zn": 10.4}}, "structure": {"cell": {"a": 4.055, "c": 7.016}, "sites": [["Ir", "2a", 0, 0, 0], ["Au", "2b", 0, 0, 0.5], ["Zn", "4d", 0, 0.5, 0.25]], "relaxed_in": "r²SCAN", "starting_structure": "a calculated one from the Alexandria database"}, "ground_state": {"method": "r²SCAN", "program": "our DFT code", "energy_above_hull_meV_per_atom": 33, "magnetic_order": "none"}, "notes_on_the_results": {"notes": ["The remaining notes are on the crystal's structure and ground state.", "Another structure of this formula, one from Alexandria in space group P4/mmm, lies 26 meV per atom below the crystal."]}, "run_times": {"this_property": ["Our DFT code, r²SCAN single point with Bader charges (4 atoms, 3,888 k-points): 36 s on 4 vCPUs (Intel Xeon)."]}}